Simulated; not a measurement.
{"subject": "Diffusion of one Mo adatom on two layers of pseudomorphic Ta on W(110)", "series": ["Adatoms on two layers of pseudomorphic Ta on W(110), in which the adatom changes", "Mo adatoms on W(110), with a pseudomorphic cap beneath them, in which the cap changes"], "substrate": "The cell has Ta₃₂W₄₈ and one adatom, in 10.95 × 10.95 Å at 109°, and is 24.4 Å high. It was cut from the bcc crystal (a = 3.162 Å in r²SCAN+rVV10), with close-packed rows along x, and its lowest 32 atoms are held. The added element's arrangement is a chosen model, begun on the sites that continue the metal's own stacking, and wasn't compared with others, such as mixed, clustered or misfitted ones. The clean slab was relaxed in each semilocal method, also from one random shake, which found nothing lower by over 0.02 eV. No other reconstruction was tried, whatever the real face does.", "method": {"r²SCAN+rVV10": "Plane-wave PAW in the DFT code, with a cutoff of 450 eV (the middle of a smooth one), 3 × 3 k-points centred on Γ, Gaussian smearing of 0.15 eV extrapolated to zero, and a dipole correction. Spin is collinear, with a free moment. Each site and saddle is converged to 0.03 eV/Å on DFT's own forces, and each saddle's DFT curvature along its path is negative or nearly zero, unless a doubt says otherwise. Forces had an SCF tolerance of 1e-6 eV an atom, which is looser than the default. Each energy had the default, and the program's search for lower electronic states.", "PBEsol": "Converged in the same way at its own lattice constant (-0.2%), with a cutoff of 420 eV. Its points began at r²SCAN+rVV10's, and it had no search of its own for other sites or paths.", "RPBE": "Converged in the same way at its own lattice constant (+1.1%), with a cutoff of 420 eV. Its points began at r²SCAN+rVV10's, and it had no search of its own for other sites or paths.", "search": "The learned potential PET-MAD-S v1.6.0 and then PET-OMAD-S v1.0.0, corrected to this case's 11 r²SCAN+rVV10 points, proposed the structures. From 6 unlike places it found 1 site and traced 2 paths between sites, and 1 exchange with one surface atom, of which DFT followed the lowest if it came within about 0.6 eV of the hops. Every energy here is DFT's, but which sites a saddle joins, and the stability of each point in other directions, rest on that corrected potential. An exchange that DFT didn't follow can still end far below the adatom's lowest site.", "left_out": "The energies have no zero-point or thermal part, and no spin–orbit coupling. The cell is neutral, and the surface has no defects but those named."}, "known_errors": ["No measurement on a strained, capped, alloyed or partly covered metal was compared. Against 87 measured barriers on flat faces, mostly of metals, r²SCAN+rVV10's median error is 26% (0.08 eV), more often too high than too low, which misses our mark of 20%. Between cases that share an adatom or a substrate and differ by over 0.1 eV, it has the right order in 169 of 186 pairs, with a mean error of 47% of the mean difference. The measurements have errors too, and those of different laboratories sometimes differ severalfold. On the 67 that all three have, the median errors are 25% in r²SCAN+rVV10, 26% in PBEsol and 19% in RPBE.", "Against 26 measured adsorption energies of metal atoms, nearly all on metals, r²SCAN+rVV10's median error is 26% (0.53 eV; always guessing the measured median gives 15%), and it binds too strongly in 21. That misses our mark of 10%.", "A harder search from other starts, begun on another potential, was made for 24 random cases of this sort. It changed none of 31 barriers by over 0.03 eV, and 2 more had a value in only one of the searches. Rearranged structures are only met by chance, and it met one over 0.1 eV below the usual search's lowest in 1 of those cases. In one its lowest site was 1.6 eV (20%) higher.", "In 15 random cases on flat metals, two more layers with a finer k-mesh and more vacuum changed barriers by a mean of 0.01 eV (2% of their mean size) and at most 0.03 eV, and adsorption energies by a mean of 0.04 eV (1% or less of their mean size) and at most 0.14 eV. In 1 case the larger cell gave no barrier. In one more the two cells' lowest sites were unlike structures, 2.8 eV apart.", "In 11 random cases on flat metals, a wider cell changed barriers by a mean of 0.01 eV (3% of their mean size) and at most 0.07 eV, and adsorption energies by a mean of 0.04 eV (1% of their mean size) and at most 0.11 eV. In one more the two cells' lowest sites were unlike structures, 1.1 eV apart."], "meanings": "An adsorption energy is from the clean slab and the free atom, and is negative where the atom binds. A barrier for hopping is the highest saddle on the lowest route that was found from the adatom's lowest site to a copy of it, less that site's energy. A structure counts as rearranged, and not as a site, if an atom of the slab has left its place, or if the adatom lies over 2 Å below where it would touch the slab from above (by covalent radii).", "energies_eV": {"barrier for hopping, in the easiest direction": {"r²SCAN+rVV10": 0.462, "PBEsol": 0.487, "RPBE": 0.495}, "adsorption energy": {"r²SCAN+rVV10": -4.419, "PBEsol": -5.359, "RPBE": -4.297}}, "agreement_between_methods": ["The barrier for hopping spans 0.033 eV among these 3 methods, or 7% of their mean size.", "The adsorption energy spans 1.062 eV among these 3 methods, or 23% of their mean size.", "They agree on the sign of each energy that more than one of them gives."], "rates_per_second": {"about": "At 25, 100, 250 and 400 °C, for crossing one copy of that saddle from the site that its barrier counts from, by transition-state theory with no tunnelling or recrossing. Every method takes r²SCAN+rVV10's prefactors, which treat the adatom alone, on a held slab, as a quantum harmonic oscillator. The prefactors haven't been checked against measurements, and an error of 0.1 eV in a barrier changes a rate 49-fold at 25 °C and 5.6-fold at 400 °C.", "hopping, in the easiest direction": {"prefactor": "2.6e12, 2.6e12, 2.6e12, 2.6e12 (from vibrations of 2.1, 3.9 and 6.5 THz at the site, and 3.6 and 5.8 THz across the saddle)", "r²SCAN+rVV10": "4.0e4, 1.5e6, 9.1e7, 8.9e8", "PBEsol": "1.5e4, 6.8e5, 5.2e7, 5.8e8", "RPBE": "1.1e4, 5.3e5, 4.4e7, 5.0e8", "fastest_over_slowest": "3.6, 2.8, 2.1, 1.8"}}, "routes_in_r²SCAN+rVV10": {"barrier for hopping, in the easiest direction": "Routes of this height span the whole plane. On the corrected potential one of them has 1 move, of 2.7 Å, and advances by (2.7, 0.0) Å."}, "sites_and_saddles_in_r²SCAN+rVV10": {"lowest site": {"place": "a long bridge (the lattice's own site)", "nearest_neighbours_A": "2 Ta at 2.49, 1 Ta at 2.77, 1 Ta at 2.78", "height_over_the_clean_slab's_outermost_atom_A": 1.77, "most_displaced_atom_of_the_slab": "Ta, by 0.11 Å", "adatom's_Bader_charge_e": -0.44, "adatom's_Hirshfeld_moment_muB": 0.0, "change_in_the_work_function_eV": -0.42, "atoms_around_the_adatom_A": "Mo 0.00 0.00 0.00; Ta 0.96 1.36 -1.85; Ta -0.96 -1.36 -1.85; Ta 1.82 -1.28 -1.66; Ta -1.82 1.28 -1.66; Ta 0.00 0.00 -4.20"}, "saddle of the hop": {"energy_over_the_lowest_site_eV": 0.462, "place": "a short bridge", "nearest_neighbours_A": "2 Ta at 2.44", "height_over_the_clean_slab's_outermost_atom_A": 1.89, "most_displaced_atom_of_the_slab": "Ta, by 0.12 Å", "adatom's_Bader_charge_e": -0.35, "adatom's_Hirshfeld_moment_muB": 1.02, "cell's_moment_muB": 0.89, "change_in_the_work_function_eV": -0.46, "adatom's_rough_share_of_the_motion_along_the_path": 0.91, "atoms_around_the_adatom_A": "Mo 0.00 0.00 0.00; Ta 0.49 -1.38 -1.96; Ta -0.49 1.38 -1.96; Ta -2.23 -1.23 -1.81; Ta 2.23 1.23 -1.81; Ta 3.24 -1.30 -1.85; Ta -3.24 1.31 -1.85"}}, "clean_surface": {"work_function_eV": {"r²SCAN+rVV10": 5.17, "PBEsol": 5.04, "RPBE": 4.82}, "top_layer's_d_band_centre_from_the_Fermi_level_eV": {"r²SCAN+rVV10": {"Ta": 1.27}}}, "free_atom": {"moment_muB": {"r²SCAN+rVV10": 6.0, "PBEsol": 6.0, "RPBE": 6.0}}, "run_times": ["r²SCAN+rVV10 relaxation of a bulk metal in the DFT code (1 atoms): 9 s on 8 vCPUs (AMD EPYC).", "r²SCAN+rVV10 relaxation of a clean slab (80 atoms): 785 s on 16 vCPUs (AMD EPYC).", "search for sites and paths on the learned potential PET-MAD-S v1.6.0 (81 atoms): 190 s on 8 vCPUs (Intel Xeon).", "r²SCAN+rVV10 single points that steer the search in the DFT code, 3 runs (81 atoms): 301 to 772 s each on 16 vCPUs (AMD EPYC, Intel Xeon).", "search for sites and paths on the learned potential PET-OMAD-S v1.0.0, corrected to the DFT points so far, 3 runs (81 atoms): 95 to 196 s each on 8 vCPUs (AMD EPYC, Intel Xeon).", "r²SCAN+rVV10 points that settle a minimum, and its search for lower states, in the DFT code (81 atoms): 1,950 s on 16 vCPUs (AMD EPYC).", "r²SCAN+rVV10 points that settle a saddle, and its search for lower states, in the DFT code (81 atoms): 1,149 s on 16 vCPUs (AMD EPYC).", "r²SCAN+rVV10 single point of a clean slab, with the search for lower states, in the DFT code (80 atoms): 2,415 s on 16 vCPUs (Intel Xeon).", "r²SCAN+rVV10 states of a free atom in the DFT code (1 atoms): 25 s on 8 vCPUs (AMD EPYC).", "r²SCAN+rVV10 single points for the adatom's vibrations in the DFT code, 2 runs (81 atoms): 522 to 952 s each on 16 vCPUs (AMD EPYC, Intel Xeon).", "PBEsol relaxation of a bulk metal in the DFT code (1 atoms): 8 s on 8 vCPUs (AMD EPYC).", "PBEsol relaxation of a clean slab, 2 runs (80 atoms): 40 to 394 s each on 16 vCPUs (AMD EPYC).", "PBEsol single point of a clean slab, with the search for lower states, in the DFT code (80 atoms): 454 s on 16 vCPUs (AMD EPYC).", "PBEsol states of a free atom in the DFT code (1 atoms): 10 s on 8 vCPUs (AMD EPYC).", "PBEsol points that settle a minimum, and its search for lower states, in the DFT code (81 atoms): 623 s on 16 vCPUs (Intel Xeon).", "PBEsol points that settle a saddle, and its search for lower states, in the DFT code (81 atoms): 962 s on 16 vCPUs (AMD EPYC).", "RPBE relaxation of a bulk metal in the DFT code (1 atoms): 7 s on 8 vCPUs (AMD EPYC).", "RPBE relaxation of a clean slab, 2 runs (80 atoms): 38 to 388 s each on 16 vCPUs (AMD EPYC).", "RPBE single point of a clean slab, with the search for lower states, in the DFT code (80 atoms): 573 s on 16 vCPUs (AMD EPYC).", "RPBE states of a free atom in the DFT code (1 atoms): 9 s on 8 vCPUs (AMD EPYC).", "RPBE points that settle a minimum, and its search for lower states, in the DFT code (81 atoms): 759 s on 16 vCPUs (AMD EPYC).", "RPBE points that settle a saddle, and its search for lower states, in the DFT code (81 atoms): 1,248 s on 16 vCPUs (AMD EPYC)."]}